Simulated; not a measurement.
{"formula": "Hf2BiAs", "space_group": "P6_3/mmc", "property": "plasma frequency and Fermi velocity", "method": {"name": "r²SCAN", "program": "The DFT code and BoltzTraP2 26.3.1", "known_error": "In our tests on 28 metals, its plasma frequencies missed the measured ones by 13% in the median and were mostly too high, most of all in the magnets Fe and FeSn, at 1.7 and 2.6 times the measured."}, "notes": ["BoltzTraP2 interpolated the bands from 1600 irreducible k-points. The sums over the Fermi surface are at 300 K, without spin–orbit coupling. The plasma frequency is Drude's, unscreened. All electrons are taken to have one mean free path λ, which isn't calculated. Correlations that make electrons heavier are left out."], "structure": {"cell": {"a": 3.939, "c": 13.335}, "sites": [["Hf", "4f", "1/3", "2/3", 0.603], ["Bi", "2c", "1/3", "2/3", 0.25], ["As", "2a", 0, 0, 0]], "relaxed_in": "r²SCAN", "starting_structure": "a calculated one, made by putting other elements into a structure from the Materials Project or the Crystallography Open Database and relaxing it with the learned potential PET-OMat"}, "values": {"plasma_frequency_eV": 2.4, "rms_fermi_velocity_1e5_m_per_s": 4.47, "resistivity_times_mean_free_path_1e-16_ohm_m2": 42.5, "lowest_plasma_frequency_eV": 2.19, "highest_plasma_frequency_eV": 2.5, "resistivity_times_mean_free_path_along_best_axis_1e-16_ohm_m2": 38.7, "resistivity_times_mean_free_path_along_worst_axis_1e-16_ohm_m2": 52.7}, "ground_state": {"method": "r²SCAN", "program": "dft", "energy_above_hull_meV_per_atom": 0, "magnetic_order": "none"}, "notes_on_the_results": {"notes": ["The plasma frequency is 2.50 eV in the ab plane and 2.19 along c, with a root mean square of 2.40. On their own k-mesh, these sums have 0.25 states per eV and atom at the Fermi level.", "The resistivity times λ is 38.7 × 10⁻¹⁶ Ω m² in the ab plane and 52.7 along c, with a harmonic mean of 42.5."]}, "run_times": {"this_property": ["r²SCAN single point with band energies, 2 runs (8 atoms, 300 k-points): 17 s (bands at 57 k-points) and 23 s (bands at 99 k-points) on 4 vCPUs (AMD EPYC).", "r²SCAN single point with band energies, 7 runs (8 atoms, 300 k-points): from 15 s (bands at 224 k-points) to 42 s (bands at 1,600 k-points) on 16 vCPUs (AMD EPYC), summing to 2.6 min.", "BoltzTraP2, band interpolation and Boltzmann transport, 5 runs (8 atoms): from 6 s (8 bands, 57 irreducible k-points) to 36 s (8 bands, 1,600 irreducible k-points) on 4 vCPUs (AMD EPYC), summing to 68 s.", "Together these used 49 vCPU-minutes."]}}